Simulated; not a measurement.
{"formula": "PbCdGeO5", "space_group": "C2/c", "property": "orbital make-up of the electronic states", "method": {"name": "r²SCAN, with Löwdin's projections of the states", "program": "our DFT code", "known_error": "In our tests on 61 crystals, our DFT code and VASP agreed within 0.05 eV on a centre and 1 point on a share nine times in ten, but another choice of orbitals often changes a share by 10 to 60% of itself, and typically moves a centre by 0.1 eV, or by 0.3 for an early metal's d and 0.7 for a metal's p."}, "notes": ["Our DFT code projects the states on free atoms' orbitals, made orthogonal by Löwdin's method, and our own script averages over energy, so counts and shares are approximate.", "A shell's centre is the mean energy of the middle 80% of its filled states, over all its element's atoms, and its marks are the means around their 10% and 90% points. Its count includes its share of the bonds, so a formally empty shell has one too.", "What a shell has below the lowest energy that is counted, as in the 2s bands of N, O and F, is left out, so its count can be short.", "In our tests against measurement (in arXiv:1505.05245 and arXiv:2007.11150), r²SCAN put the d states of Zn and Cd 1.6 to 3.2 eV too high.", "Energies are from the valence-band top, and states are counted down to −12 eV, or −17 for Pb 6s, Cd 4d and Ge 4s. A shell may have gaps between its marks, so its centre is a mean and needn't be a level. Weight in a distant band can pull a mark far out, and the centre too.", "The shares of the highest filled and the lowest empty state are means over any states that are degenerate with them. Those within 0.3 eV can differ, since a flatter band nearby can outweigh that state.", "These states are calculated without spin–orbit coupling, which would split Pb 6p.", "The remaining notes are on the crystal's structure and ground state.", "The gap of an oxide of Zn, Cd, In or tetravalent Sn in r²SCAN is often half the real one."], "caution": "Some of these results are doubtful; see the notes after them.", "values": {"filled_shells": {"Pb 6s": {"electrons_per_atom": 0.9, "centre_eV": -6.87, "lower_mark_eV": -8.0, "upper_mark_eV": -4.3}, "Pb 6p": {"electrons_per_atom": 0.9, "centre_eV": -3.33, "lower_mark_eV": -5.8, "upper_mark_eV": -1.3}, "Cd 4d": {"electrons_per_atom": 9.9, "centre_eV": -6.11, "lower_mark_eV": -6.4, "upper_mark_eV": -4.9}, "Ge 4s": {"electrons_per_atom": 0.5, "centre_eV": -6.59, "lower_mark_eV": -9.0, "upper_mark_eV": -4.8}, "Ge 4p": {"electrons_per_atom": 1.0, "centre_eV": -3.45, "lower_mark_eV": -5.3, "upper_mark_eV": -1.8}, "O 2p": {"electrons_per_atom": 5.0, "centre_eV": -1.93, "lower_mark_eV": -5.3, "upper_mark_eV": -0.3}}, "shares_within_0.3_eV_of_the_valence_band_top_percent": {"O 2p": 95, "Cd 4d": 2, "the rest": 2}, "shares_within_0.3_eV_of_the_conduction_band_bottom_percent": {"O 2p": 25, "Pb 6s": 25, "Ge 4s": 8, "the rest": 41}, "shares_of_the_highest_filled_state_percent": {"O 2p": 96, "Cd 4d": 1, "the rest": 3}, "shares_of_the_lowest_empty_state_percent": {"Pb 6s": 25, "O 2p": 20, "Ge 4s": 8, "the rest": 46}}, "structure": {"cell": {"a": 6.891, "b": 9.118, "c": 7.487, "beta": 113.32}, "sites": [["Pb", "4a", 0, 0, 0], ["Cd", "4e", 0, 0.34, 0.25], ["Ge", "4e", 0, 0.6783, 0.25], ["O", "4e", 0, 0.1012, 0.25], ["O", "8f", 0.1282, 0.211, 0.6381], ["O", "8f", 0.166, 0.4466, 0.9229]], "relaxed_in": "r²SCAN", "starting_structure": "a calculated one from the Alexandria database"}, "ground_state": {"method": "r²SCAN", "program": "our DFT code", "energy_above_hull_meV_per_atom": 27, "magnetic_order": "none"}, "notes_on_the_results": {"notes": ["The rest of the states lies in shells that aren't named, such as most elements' outer s, or in no orbital, as between the atoms. At the conduction-band bottom it is so large that the named shells are a poor description. Most metals' empty p shells aren't projected on, so their neighbours' counts and shares take in part of that weight."]}, "run_times": {"this_property": ["Our DFT code, r²SCAN single point with density of states (16 atoms, 100 k-points, 968-point k-mesh for the density of states): 34 s on 16 vCPUs (Intel Xeon)."]}}